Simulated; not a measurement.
{"formula": "Sr3IrGa3", "space_group": "C2/m", "property": "relaxed structure and formation energy", "method": {"name": "r²SCAN", "program": "dft", "known_error": "On alloys and other crystals with few anions or none in our tests, it missed measured formation enthalpies by 0.05 eV per atom and volumes by 1.5% on average. Its competing phases and elements may have used any of our builds. Put on one zero, their energies agreed within 0.13 meV per atom in nine of ten, but about one magnetic run in fifty ended in another state."}, "notes": ["A learned potential took the relaxation's first steps, and DFT finished it. No distortion of lower symmetry was looked for, except any that an order of spins or orbitals brings, so the crystal may be unstable against one.", "The values with spin–orbit coupling rest on a further run, with no atom moved. All the others leave it out.", "The hull is built from a list of measured and predicted phases of these elements, in the same method. Most of those were relaxed by a learned potential and then loosely by DFT, which in a few left the potential's cell as it was.", "In our tests the cohesive energies of 22 transition metals missed by 0.4 eV per atom on average, and a compound carries its elements' errors in proportion.", "The states at the Fermi level are averaged over about 0.1 eV.", "A label such as Sr1 counts that element's sites, in the structure's order.", "The formation energy is relative to fcc Sr (ferromagnetic in r²SCAN, unlike the real metal; the moments lower that metal by about 8 meV per Sr atom), fcc Ir and α-Ga.", "Our list of phases has no other structure of this formula, so none was compared."], "values": {"formation_energy_eV_per_atom": -0.51, "energy_above_hull_meV_per_atom": 40, "cohesive_energy_eV_per_atom": 3.51, "band_gap_eV": 0.0, "states_at_fermi_level_per_eV_per_atom": 0.78, "unenhanced_sommerfeld_coefficient_mJ_per_K2_per_mol_of_atoms": 1.85, "density_g_per_cm3": 5.81, "volume_Å3_per_atom": 27.1, "magnetic_order": "none", "formation_energy_with_spin_orbit_eV_per_atom": -0.505, "band_gap_with_spin_orbit_eV": 0.0, "states_at_fermi_level_with_spin_orbit_per_eV_per_atom": 0.75, "dimensions_of_bonding": 3, "is_polar": false, "nearest_neighbours_Å": {"Ir–Ga": 2.51, "Ga–Ga": 2.71, "Sr–Ga": 3.22}, "neighbours": {"Sr1": "7 Ga at 3.28 to 3.70 Å, 4 Ir (2 at 3.35, 1 at 3.43 and 1 at 3.73 Å) and 3 Sr (1 at 3.60 and 2 at 3.93 Å)", "Sr2": "7 Ga (4 at 3.31, 2 at 3.38 and 1 at 3.48 Å) and 6 Sr at 4.06 to 4.12 Å", "Sr3": "6 Ga (3 at 3.22, 2 at 3.33 and 1 at 3.60 Å), 2 Ir at 3.26 Å and 6 Sr at 3.93 to 4.13 Å", "Ir": "4 Ga (2 at 2.51, 1 at 2.54 and 1 at 2.55 Å) and 5 Sr (2 at 3.26, 2 at 3.35 and 1 at 3.43 Å)", "Ga1": "3 Ir (2 at 2.51 and 1 at 2.55 Å), 2 Ga at 3.16 Å and 6 Sr at 3.22 to 3.70 Å", "Ga2": "2 Ga at 2.71 and 2.75 Å (115° apart) and 7 Sr (4 at 3.31, 2 at 3.33 and 1 at 3.48 Å)", "Ga3": "1 Ir at 2.54 Å, 1 Ga at 2.75 Å (Ir–Ga–Ga 117°) and 7 Sr at 3.22 to 3.60 Å"}, "shortest_distances_of_other_pairs_Å": {"Ir–Ir": 3.95}, "lowest_mixture_of_other_formulas": [{"formula": "Sr3Ir2Ga3", "space_group": "Pnma", "share_of_atoms": 0.571, "formation_energy_eV_per_atom": -0.586, "structure_is_from": "Alexandria"}, {"formula": "Sr8Ga7", "space_group": "P2_13", "share_of_atoms": 0.357, "formation_energy_eV_per_atom": -0.481, "structure_is_from": "the Materials Project"}, {"formula": "SrGa2", "space_group": "P6/mmm", "share_of_atoms": 0.071, "formation_energy_eV_per_atom": -0.602, "structure_is_from": "the Materials Project"}], "energy_above_that_mixture_meV_per_atom": 40}, "structure": {"cell": {"a": 11.896, "b": 4.406, "c": 15.391, "beta": 109.84}, "sites": [["Sr", "4i", 0.0163, 0, 0.3878], ["Sr", "4i", 0.1092, 0, 0.9207], ["Sr", "4i", 0.246, 0, 0.2381], ["Ir", "4i", 0.2711, 0, 0.6109], ["Ga", "4i", 0.3136, 0, 0.4594], ["Ga", "4i", 0.4023, 0, 0.9222], ["Ga", "4i", 0.4501, 0, 0.7595]], "relaxed_in": "r²SCAN", "before_relaxation": {"source": "a calculated one from the Alexandria database", "space_group": "C2/m", "cell": {"a": 11.901, "b": 4.417, "c": 15.563, "beta": 109.43}, "sites": [["Sr", "4i", 0.0167, 0, 0.3879], ["Sr", "4i", 0.1102, 0, 0.9204], ["Sr", "4i", 0.2462, 0, 0.2389], ["Ir", "4i", 0.2717, 0, 0.6121], ["Ga", "4i", 0.3161, 0, 0.4602], ["Ga", "4i", 0.4016, 0, 0.9223], ["Ga", "4i", 0.4526, 0, 0.7597]]}}, "notes_on_the_results": {"notes": ["The relaxed crystal is itself among the listed phases, one from Alexandria.", "No moments survive from a start with parallel spins. The first, coarse run had moments, which died in the relaxation."]}, "run_times": {"relaxation_and_ground_state": ["The learned potential PET-MAD, first guess at the structure, which DFT may not use (14 atoms): 10 s on 4 vCPUs (Intel Xeon).", "r²SCAN single point (14 atoms, 25 k-points, spin-polarised): 25 s on 4 vCPUs (AMD EPYC).", "r²SCAN single point, 3 runs (14 atoms): from 9 s (108 k-points, light settings) to 19 s (288 k-points) on 16 vCPUs (AMD EPYC), summing to 43 s.", "r²SCAN relaxation, 2 runs (14 atoms, 120 k-points, spin-polarised): 58 s (8 steps) and 76 s (9 steps) on 16 vCPUs (AMD EPYC).", "r²SCAN single point with band energies (14 atoms, 144 k-points, bands at 215 k-points): 36 s on 16 vCPUs (AMD EPYC).", "r²SCAN single point with density of states (14 atoms, 64 k-points, 512-point k-mesh for the density of states): 22 s on 16 vCPUs (AMD EPYC).", "r²SCAN+SOC single point with density of states (14 atoms, 64 k-points, 512-point k-mesh for the density of states): 66 s on 16 vCPUs (AMD EPYC).", "Together these used 83 vCPU-minutes."]}}